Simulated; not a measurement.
{"material": "TaMoN on SiGe(110)", "family": "metallic compounds on silicon and germanium", "design": {"semiconductor": "SiGe", "face": "(110)", "contact": "TaMoN"}, "name": "TaMoN on SiGe(110)", "semiconductor": "SiGe", "semiconductor_face": "(110)", "contact": "TaMoN", "contact_structure": "relaxed from COD 1525430", "contact_space_group": "P4/nmm", "spin": "none, so any magnetic order is left out", "terminating_element": null, "segregated_element": null, "method": "Periodic cells of alternating semiconductor and contact, each with two interfaces and its own orientation of the contact, which takes the strain. The learned potential PET-MAD chose each cell's endings and arrangement. Our DFT code then relaxed all but the semiconductor's middle in r²SCAN (PAW, 480 eV). A barrier joins r²SCAN's Fermi level to the bulk's HSE06 band edges through the electrostatic potential in that middle, with spin–orbit coupling in the valence edge. It and the interface energy are means of the cell's two interfaces. The interface energy is against the bulk semiconductor and the strained contact, whose strain energy is the learned potential's, at the chemical potentials given, which are in the middle of any range that is left free, and against the pure element for any added atoms. That with no reservoir has each cell at the potentials that favour it least, of those that the two crystals allow. A relaxation has settled once its forces are under 0.12 eV/Å and the next step promises under 0.03 eV, or once they are under 0.35 eV/Å and two steps have gained under 0.03 eV.", "check_against_measurements": {"summary": "This method failed its comparison with measurements on such contacts. Against published barriers of 12 compound contacts on Si and Ge, half of them sputtered nitrides and most with one reading, it was 0.30 eV off (root mean square). The difference between two contacts was 0.36 eV off, which is worse than the 0.26 eV of predicting none, and had the right sign in only 7 of 18 pairs that differ by 0.2 eV or more. Three of the nitrides, including the worst miss, had an amorphous layer at the interface, which the calculation lacks, but it fails without them too. SiGe and interface energies are unchecked. So these values are this method's, and aren't known to be a real contact's.", "properties": {}}, "notes": ["every interface is clean and at 0 K; the search lets the outer 3 to 4 Å of each crystal mix, which for a reactive metal can take up most or all of the contact, as that may be only 11 Å thick", "the search is short and can miss the lowest arrangement, and the barriers have no image lowering or band bending", "the k-mesh is shifted to leave out the zone's centre, so states at a band's very edge aren't sampled; a negative barrier means that the Fermi level lies in the band, and its size is rough", "VASP supplied the band edges' small steps from the k-mesh to the true extrema, and the spin–orbit shift", "SiGe is an ordered crystal, which stands for the alloy with equal parts"], "electron_barrier_eV": 0.63, "hole_barrier_eV": 0.41, "hse06_band_gap_eV": 1.03, "interface_energy_J_per_m2": 0.44, "interface_energy_with_no_reservoir_J_per_m2": 2.21, "values_are": "means over the cells", "cells_without_a_result": 0, "barrier_standard_error_eV": 0.08, "barrier_standard_error_is": "from the 0.14 eV by which such a contact's cells usually scatter", "chemical_potentials_against_the_elements_eV": {"Si": 0.01, "Ge": 0.01, "Ta": -0.89, "Mo": -0.89, "N": -0.89}, "cells": [{"contact_face": "(001)", "contact_strains_percent": [4.0, -1.9], "area_angstrom2": 87.0, "formula": "Ge52Mo36N56Si52Ta54", "electron_barrier_eV": 0.67, "hole_barrier_eV": 0.37, "interface_energy_J_per_m2": 0.64, "k_mesh": [4, 4, 1], "largest_force_eV_per_angstrom": 0.09, "relaxation_settled": true, "thickest_mixed_layer_angstrom": 0.0, "contact_atoms": 146, "contact_atoms_over_3.6_angstrom_from_the_semiconductors": 108, "structure_from_the_learned_potential": {"lattice_angstrom": [[7.841, 5.545, 0.0], [-7.841, 5.545, 0.0], [-2.195, -0.317, 46.636]], "species": ["Ta", "Ta", "Ta", "Ta", "Ta", "Ta", "Ta", "Ta", "Ta", "N", "N", "N", "N", "N", "N", "N", "N", "N", "N", "N", "N", "N", "N", "N", "N", "N", "N", "Ta", "Ta", "Ta", "Ta", "Ta", "Ta", "Ta", "Ta", "Ta", "N", "Si", "Si", "Ge", "Ge", "Si", "Ge", "Ge", "Si", "Si", "Ge", "Ge", "Si", "Ge", "Si", "Si", "Ge", "Si", "Si", "Si", "Ge", "Ge", "Ge", "Ge", "Si", "Si", "Si", "Si", "Si", "Ge", "Ge", "Ge", "Ge", "Si", "Si", "Si", "Si", "Ge", "Ge", "Ge", "Ge", "Si", "Si", "Si", "Si", "Ge", "Ge", "Ge", "Ge", "Si", "Si", "Si", "Si", "Ge", "Ge", "Ge", "Ge", "Si", "Si", "Si", "Si", "Ge", "Ge", "Ge", "Ge", "Si", "Si", "Si", "Si", "Ge", "Ge", "Ge", "Ge", "Si", "Si", "Si", "Si", "Ge", "Ge", "Ge", "Ge", "Si", "Ge", "Ge", "Ge", "Ge", "Si", "Si", "Si", "Ge", "Si", "Si", "Ge", "Si", "Ge", "Ge", "Si", "Si", "Ge", "Ge", "Si", "Ge", "Ge", "Si", "Si", "N", "Ta", "Ta", "Ta", "Ta", "Ta", "Ta", "Ta", "Ta", "Ta", "N", "N", "N", "N", "N", "N", "N", "N", "N", "N", "N", "N", "N", "N", "N", "N", "N", "N", "Ta", "Ta", "Ta", "Ta", "Ta", "Ta", "Ta", "Ta", "Ta", "Mo", "Mo", "Mo", "Mo", "Mo", "Mo", "Mo", "Mo", "Mo", "Mo", "Mo", "Mo", "Mo", "Mo", "Mo", "Mo", "Mo", "Mo", "Ta", "Ta", "Ta", "Ta", "Ta", "Ta", "Ta", "Ta", "Ta", "N", "N", "N", "N", "N", "N", "N", "N", "N", "N", "N", "N", "N", "N", "N", "N", "N", "N", "Ta", "Ta", "Ta", "Ta", "Ta", "Ta", "Ta", "Ta", "Ta", "Mo", "Mo", "Mo", "Mo", "Mo", "Mo", "Mo", "Mo", "Mo", "Mo", "Mo", "Mo", "Mo", "Mo", "Mo", "Mo", "Mo", "Mo"], "cartesian_positions_angstrom": [[0.889, 8.756, -16.858], [0.022, 1.987, -16.863], [3.523, 6.959, -16.839], [-0.831, 6.302, -16.837], [1.767, 4.487, -16.846], [-2.581, 3.89, -16.835], [-3.47, 8.147, -16.84], [6.116, 5.07, -16.824], [-5.18, 5.697, -16.799], [2.17, 2.311, -16.574], [3.944, 4.796, -16.567], [-2.147, 1.702, -16.544], [-7.378, 5.373, -16.522], [-0.382, 4.127, -16.528], [-4.763, 3.553, -16.484], [-3.028, 6.013, -16.48], [-1.3, 8.467, -16.476], [1.376, 6.623, -16.48], [0.874, 8.764, -14.695], [-0.743, 6.237, -14.689], [-3.566, 8.213, -14.689], [-2.557, 3.886, -14.662], [1.788, 4.468, -14.633], [0.033, 1.964, -14.596], [6.087, 5.073, -14.569], [3.562, 6.943, -14.563], [-5.214, 5.707, -14.528], [-7.447, 5.355, -14.415], [3.956, 4.82, -14.427], [2.18, 2.252, -14.413], [-2.121, 1.714, -14.397], [-0.385, 4.111, -14.303], [1.378, 6.626, -14.278], [-4.778, 3.537, -14.267], [-1.279, 8.358, -14.245], [-2.99, 6.033, -14.173], [-2.217, 7.144, -12.775], [1.829, 8.096, -11.958], [-1.913, 2.693, -11.916], [0.053, 9.738, -11.917], [-3.831, 4.157, -11.829], [1.977, 2.747, -11.82], [3.857, 4.31, -11.798], [0.08, 4.278, -11.739], [-2.11, 8.351, -11.565], [-0.019, 11.036, -9.878], [-1.915, 1.4, -9.859], [-5.899, 6.898, -9.861], [-3.94, 5.519, -9.853], [1.992, 6.952, -9.828], [3.943, 5.583, -9.807], [0.011, 5.582, -9.775], [-1.968, 6.912, -9.674], [1.966, 2.747, -7.881], [-1.941, 2.77, -7.878], [1.961, 8.329, -7.866], [-0.006, 9.702, -7.867], [3.913, 4.171, -7.85], [-3.912, 4.153, -7.869], [0.02, 4.155, -7.842], [-1.974, 8.324, -7.774], [-3.921, 5.534, -5.894], [0.003, 0.0, -5.898], [0.009, 5.542, -5.881], [3.915, 5.549, -5.885], [1.962, 6.942, -5.895], [-1.959, 6.917, -5.849], [5.884, 6.937, -5.899], [-5.875, 6.934, -5.894], [-1.96, 8.317, -3.921], [1.96, 2.772, -3.921], [1.96, 8.317, -3.921], [-1.96, 2.772, -3.921], [-3.921, 4.158, -3.921], [0.0, 9.703, -3.921], [0.0, 4.158, -3.921], [3.921, 4.158, -3.921], [0.0, 0.0, -1.96], [3.921, 5.545, -1.96], [-3.921, 5.545, -1.96], [0.0, 5.545, -1.96], [-1.96, 6.931, -1.96], [-5.881, 6.931, -1.96], [1.96, 6.931, -1.96], [5.881, 6.931, -1.96], [1.96, 2.772, 0.0], [-1.96, 2.772, 0.0], [-1.96, 8.317, 0.0], [1.96, 8.317, 0.0], [0.0, 9.703, 0.0], [3.921, 4.158, 0.0], [-3.921, 4.158, 0.0], [0.0, 4.158, 0.0], [3.921, 5.545, 1.96], [0.0, 5.545, 1.96], [-7.841, 5.545, 1.96], [-3.921, 5.545, 1.96], [-5.881, 6.931, 1.96], [5.881, 6.931, 1.96], [-1.96, 6.931, 1.96], [1.96, 6.931, 1.96], [-1.96, 2.772, 3.921], [1.96, 8.317, 3.921], [1.96, 2.772, 3.921], [-1.96, 8.317, 3.921], [3.921, 4.158, 3.921], [0.0, 4.158, 3.921], [0.0, 9.703, 3.921], [-3.921, 4.158, 3.921], [0.005, 5.539, 5.882], [-3.925, 5.532, 5.895], [3.911, 5.546, 5.886], [-0.002, -0.002, 5.898], [5.879, 6.934, 5.899], [1.957, 6.94, 5.895], [-5.879, 6.931, 5.894], [-1.963, 6.915, 5.849], [-1.982, 8.318, 7.775], [0.012, 4.15, 7.843], [-3.92, 4.146, 7.868], [3.906, 4.167, 7.852], [-0.015, 9.698, 7.868], [1.951, 8.324, 7.866], [-1.948, 2.764, 7.879], [1.958, 2.741, 7.882], [-1.982, 6.901, 9.673], [0.0, 5.572, 9.778], [3.932, 5.576, 9.81], [1.981, 6.944, 9.827], [-3.952, 5.506, 9.855], [-5.909, 6.888, 9.86], [-1.926, 1.392, 9.86], [-0.03, 11.027, 9.883], [-2.117, 8.338, 11.564], [0.073, 4.266, 11.741], [3.849, 4.293, 11.796], [1.97, 2.736, 11.818], [-3.841, 4.145, 11.832], [0.039, 9.721, 11.914], [-1.925, 2.682, 11.917], [1.813, 8.079, 11.963], [-2.228, 7.135, 12.782], [-3.002, 6.02, 14.179], [-1.298, 8.348, 14.247], [-4.793, 3.532, 14.27], [1.367, 6.616, 14.28], [-0.398, 4.101, 14.306], [-2.138, 1.702, 14.396], [2.155, 2.233, 14.41], [-7.466, 5.342, 14.418], [3.94, 4.813, 14.424], [-5.231, 5.693, 14.527], [6.07, 5.058, 14.563], [3.545, 6.932, 14.562], [0.014, 1.951, 14.593], [1.771, 4.456, 14.627], [-2.573, 3.873, 14.66], [-3.589, 8.205, 14.687], [-0.755, 6.224, 14.69], [0.858, 8.755, 14.695], [-1.317, 8.453, 16.476], [1.361, 6.613, 16.482], [-3.045, 6.002, 16.48], [-4.779, 3.54, 16.487], [-0.398, 4.114, 16.531], [-7.396, 5.362, 16.526], [-2.163, 1.689, 16.545], [3.926, 4.785, 16.569], [2.151, 2.298, 16.574], [-5.2, 5.685, 16.801], [6.098, 5.058, 16.823], [-3.49, 8.138, 16.837], [-2.597, 3.875, 16.836], [1.75, 4.474, 16.845], [3.507, 6.947, 16.841], [-0.847, 6.291, 16.837], [0.003, 1.973, 16.864], [0.872, 8.745, 16.857], [-3.038, 5.995, 18.684], [-1.302, 8.449, 18.684], [-7.397, 5.367, 18.69], [-0.429, 4.148, 18.705], [1.315, 6.613, 18.692], [-4.782, 3.536, 18.685], [2.186, 2.295, 18.711], [3.928, 4.762, 18.707], [-2.172, 1.686, 18.703], [-3.474, 8.145, 20.189], [6.107, 5.065, 20.19], [0.006, 1.985, 20.193], [-0.865, 6.302, 20.186], [0.877, 8.765, 20.184], [-5.218, 5.681, 20.188], [1.748, 4.456, 20.194], [3.492, 6.921, 20.19], [-2.611, 3.841, 20.188], [-3.037, 5.996, 22.023], [-1.295, 8.459, 22.023], [-7.395, 5.378, 22.025], [-0.424, 4.148, 22.026], [1.319, 6.613, 22.023], [-4.781, 3.532, 22.023], [2.19, 2.299, 22.028], [3.933, 4.764, 22.028], [-2.165, 1.684, 22.026], [-3.475, 8.151, 22.362], [6.11, 5.07, 22.361], [0.012, 1.989, 22.362], [-0.859, 6.302, 22.36], [0.882, 8.766, 22.359], [-5.217, 5.686, 22.361], [1.755, 4.453, 22.363], [3.497, 6.918, 22.361], [-2.602, 3.838, 22.36], [-3.039, 5.994, 24.279], [-1.297, 8.458, 24.281], [-7.396, 5.378, 24.281], [-0.426, 4.146, 24.277], [1.318, 6.611, 24.279], [-4.782, 3.53, 24.279], [2.187, 2.299, 24.281], [3.93, 4.763, 24.28], [-2.168, 1.682, 24.277], [-3.475, 8.152, 24.612], [6.108, 5.071, 24.611], [0.009, 1.991, 24.608], [-0.861, 6.306, 24.612], [0.881, 8.768, 24.612], [-5.217, 5.688, 24.612], [1.752, 4.457, 24.609], [3.496, 6.922, 24.609], [-2.604, 3.841, 24.609], [-3.043, 5.996, 26.454], [-1.3, 8.459, 26.457], [-7.396, 5.375, 26.453], [-0.43, 4.149, 26.447], [1.314, 6.615, 26.451], [-4.788, 3.534, 26.453], [2.19, 2.295, 26.452], [3.929, 4.759, 26.451], [-2.171, 1.679, 26.448], [-3.482, 8.142, 27.957], [6.105, 5.06, 27.949], [0.006, 1.987, 27.927], [-0.864, 6.305, 27.948], [0.879, 8.772, 27.956], [-5.219, 5.687, 27.956], [1.748, 4.455, 27.931], [3.49, 6.924, 27.936], [-2.609, 3.84, 27.934]]}, "structure_relaxed_in_r2scan": {"lattice_angstrom": [[7.841, 5.545, 0.0], [-7.841, 5.545, 0.0], [-2.194, -0.302, 46.587]], "species": ["Ta", "Ta", "Ta", "Ta", "Ta", "Ta", "Ta", "Ta", "Ta", "N", "N", "N", "N", "N", "N", "N", "N", "N", "N", "N", "N", "N", "N", "N", "N", "N", "N", "Ta", "Ta", "Ta", "Ta", "Ta", "Ta", "Ta", "Ta", "Ta", "N", "Si", "Si", "Ge", "Ge", "Si", "Ge", "Ge", "Si", "Si", "Ge", "Ge", "Si", "Ge", "Si", "Si", "Ge", "Si", "Si", "Si", "Ge", "Ge", "Ge", "Ge", "Si", "Si", "Si", "Si", "Si", "Ge", "Ge", "Ge", "Ge", "Si", "Si", "Si", "Si", "Ge", "Ge", "Ge", "Ge", "Si", "Si", "Si", "Si", "Ge", "Ge", "Ge", "Ge", "Si", "Si", "Si", "Si", "Ge", "Ge", "Ge", "Ge", "Si", "Si", "Si", "Si", "Ge", "Ge", "Ge", "Ge", "Si", "Si", "Si", "Si", "Ge", "Ge", "Ge", "Ge", "Si", "Si", "Si", "Si", "Ge", "Ge", "Ge", "Ge", "Si", "Ge", "Ge", "Ge", "Ge", "Si", "Si", "Si", "Ge", "Si", "Si", "Ge", "Si", "Ge", "Ge", "Si", "Si", "Ge", "Ge", "Si", "Ge", "Ge", "Si", "Si", "N", "Ta", "Ta", "Ta", "Ta", "Ta", "Ta", "Ta", "Ta", "Ta", "N", "N", "N", "N", "N", "N", "N", "N", "N", "N", "N", "N", "N", "N", "N", "N", "N", "N", "Ta", "Ta", "Ta", "Ta", "Ta", "Ta", "Ta", "Ta", "Ta", "Mo", "Mo", "Mo", "Mo", "Mo", "Mo", "Mo", "Mo", "Mo", "Mo", "Mo", "Mo", "Mo", "Mo", "Mo", "Mo", "Mo", "Mo", "Ta", "Ta", "Ta", "Ta", "Ta", "Ta", "Ta", "Ta", "Ta", "N", "N", "N", "N", "N", "N", "N", "N", "N", "N", "N", "N", "N", "N", "N", "N", "N", "N", "Ta", "Ta", "Ta", "Ta", "Ta", "Ta", "Ta", "Ta", "Ta", "Mo", "Mo", "Mo", "Mo", "Mo", "Mo", "Mo", "Mo", "Mo", "Mo", "Mo", "Mo", "Mo", "Mo", "Mo", "Mo", "Mo", "Mo"], "cartesian_positions_angstrom": [[0.888, 8.753, -16.818], [0.008, 1.963, -16.807], [3.492, 6.913, -16.774], [-0.837, 6.259, -16.797], [1.75, 4.467, -16.767], [-2.6, 3.863, -16.793], [-3.447, 8.136, -16.803], [6.132, 5.028, -16.747], [-5.18, 5.657, -16.755], [2.191, 2.288, -16.552], [3.945, 4.754, -16.565], [-2.172, 1.672, -16.516], [-7.363, 5.358, -16.505], [-0.411, 4.102, -16.502], [-4.77, 3.512, -16.46], [-3.023, 5.996, -16.429], [-1.276, 8.424, -16.433], [1.331, 6.612, -16.466], [0.883, 8.758, -14.639], [-0.766, 6.198, -14.647], [-3.548, 8.191, -14.641], [-2.589, 3.865, -14.616], [1.783, 4.458, -14.579], [0.028, 1.942, -14.579], [6.091, 5.039, -14.523], [3.543, 6.901, -14.526], [-5.22, 5.668, -14.497], [-7.449, 5.336, -14.345], [3.946, 4.746, -14.43], [2.182, 2.204, -14.387], [-2.106, 1.717, -14.342], [-0.443, 4.096, -14.306], [1.336, 6.654, -14.224], [-4.793, 3.495, -14.243], [-1.225, 8.269, -14.196], [-3.025, 6.022, -14.142], [-2.192, 7.138, -12.742], [1.791, 8.127, -11.956], [-1.869, 2.732, -11.898], [-0.002, 9.744, -11.9], [-3.794, 4.185, -11.845], [1.99, 2.738, -11.802], [3.848, 4.315, -11.782], [0.114, 4.309, -11.755], [-2.126, 8.345, -11.535], [-0.025, 11.042, -9.851], [-1.915, 1.418, -9.854], [-5.899, 6.892, -9.849], [-3.937, 5.516, -9.836], [1.984, 6.993, -9.825], [3.932, 5.615, -9.811], [0.026, 5.596, -9.77], [-1.97, 6.912, -9.655], [1.967, 2.756, -7.878], [-1.938, 2.778, -7.867], [1.962, 8.344, -7.849], [-0.007, 9.708, -7.848], [3.916, 4.181, -7.862], [-3.908, 4.154, -7.855], [0.021, 4.162, -7.844], [-1.972, 8.332, -7.76], [-3.919, 5.541, -5.887], [0.003, 0.008, -5.887], [0.011, 5.545, -5.88], [3.916, 5.549, -5.886], [1.962, 6.941, -5.891], [-1.959, 6.918, -5.845], [5.883, 6.937, -5.894], [-5.874, 6.938, -5.893], [-1.96, 8.317, -3.921], [1.96, 2.772, -3.921], [1.96, 8.317, -3.921], [-1.96, 2.772, -3.921], [-3.921, 4.158, -3.921], [0.0, 9.703, -3.921], [0.0, 4.158, -3.921], [3.921, 4.158, -3.921], [0.0, 0.0, -1.96], [3.921, 5.545, -1.96], [-3.921, 5.545, -1.96], [0.0, 5.545, -1.96], [-1.96, 6.931, -1.96], [-5.881, 6.931, -1.96], [1.96, 6.931, -1.96], [5.881, 6.931, -1.96], [1.96, 2.772, 0.0], [-1.96, 2.772, 0.0], [-1.96, 8.317, 0.0], [1.96, 8.317, 0.0], [0.0, 9.703, 0.0], [3.921, 4.158, 0.0], [-3.921, 4.158, 0.0], [0.0, 4.158, 0.0], [3.921, 5.545, 1.96], [0.0, 5.545, 1.96], [-7.841, 5.545, 1.96], [-3.921, 5.545, 1.96], [-5.881, 6.931, 1.96], [5.881, 6.931, 1.96], [-1.96, 6.931, 1.96], [1.96, 6.931, 1.96], [-1.96, 2.772, 3.921], [1.96, 8.317, 3.921], [1.96, 2.772, 3.921], [-1.96, 8.317, 3.921], [3.921, 4.158, 3.921], [0.0, 4.158, 3.921], [0.0, 9.703, 3.921], [-3.921, 4.158, 3.921], [0.007, 5.544, 5.882], [-3.922, 5.54, 5.889], [3.913, 5.548, 5.888], [-0.0, 0.007, 5.889], [5.88, 6.937, 5.896], [1.959, 6.94, 5.892], [-5.877, 6.937, 5.894], [-1.962, 6.918, 5.847], [-1.978, 8.331, 7.764], [0.015, 4.161, 7.847], [-3.915, 4.153, 7.858], [3.91, 4.18, 7.865], [-0.012, 9.708, 7.851], [1.956, 8.342, 7.852], [-1.944, 2.776, 7.87], [1.962, 2.755, 7.881], [-1.978, 6.91, 9.661], [0.018, 5.594, 9.775], [3.924, 5.614, 9.816], [1.976, 6.991, 9.83], [-3.945, 5.514, 9.841], [-5.907, 6.891, 9.854], [-1.923, 1.418, 9.859], [-0.033, 11.04, 9.856], [-2.136, 8.343, 11.542], [0.104, 4.308, 11.762], [3.838, 4.316, 11.788], [1.98, 2.737, 11.809], [-3.806, 4.183, 11.852], [-0.013, 9.744, 11.906], [-1.88, 2.73, 11.906], [1.778, 8.124, 11.963], [-2.207, 7.139, 12.752], [-3.038, 6.023, 14.152], [-1.24, 8.27, 14.205], [-4.807, 3.495, 14.25], [1.323, 6.654, 14.233], [-0.458, 4.099, 14.313], [-2.12, 1.717, 14.35], [2.167, 2.203, 14.395], [-7.464, 5.338, 14.353], [3.931, 4.746, 14.438], [-5.234, 5.668, 14.508], [6.076, 5.039, 14.533], [3.529, 6.901, 14.537], [0.013, 1.945, 14.592], [1.768, 4.457, 14.589], [-2.604, 3.864, 14.626], [-3.563, 8.192, 14.651], [-0.781, 6.199, 14.657], [0.868, 8.758, 14.649], [-1.29, 8.424, 16.444], [1.316, 6.612, 16.477], [-3.038, 5.997, 16.44], [-4.786, 3.514, 16.47], [-0.427, 4.105, 16.512], [-7.379, 5.361, 16.515], [-2.186, 1.671, 16.527], [3.929, 4.758, 16.575], [2.178, 2.288, 16.562], [-5.195, 5.658, 16.766], [6.116, 5.028, 16.758], [-3.462, 8.139, 16.813], [-2.615, 3.863, 16.803], [1.735, 4.466, 16.777], [3.478, 6.917, 16.786], [-0.852, 6.261, 16.808], [-0.006, 1.967, 16.818], [0.874, 8.755, 16.828], [-3.048, 5.986, 18.657], [-1.296, 8.446, 18.658], [-7.398, 5.368, 18.664], [-0.425, 4.129, 18.676], [1.319, 6.602, 18.666], [-4.783, 3.518, 18.656], [2.185, 2.287, 18.671], [3.927, 4.754, 18.673], [-2.173, 1.668, 18.661], [-3.473, 8.139, 20.171], [6.11, 5.057, 20.17], [0.007, 1.98, 20.171], [-0.865, 6.294, 20.168], [0.879, 8.758, 20.165], [-5.217, 5.675, 20.166], [1.747, 4.447, 20.176], [3.49, 6.911, 20.17], [-2.609, 3.828, 20.166], [-3.041, 5.987, 22.009], [-1.298, 8.448, 22.011], [-7.396, 5.37, 22.01], [-0.431, 4.139, 22.012], [1.312, 6.6, 22.011], [-4.785, 3.521, 22.009], [2.186, 2.287, 22.013], [3.928, 4.755, 22.013], [-2.172, 1.672, 22.012], [-3.477, 8.143, 22.342], [6.108, 5.061, 22.34], [0.007, 1.982, 22.341], [-0.864, 6.294, 22.341], [0.879, 8.758, 22.339], [-5.219, 5.677, 22.338], [1.75, 4.444, 22.344], [3.492, 6.911, 22.341], [-2.608, 3.83, 22.339], [-3.042, 5.986, 24.258], [-1.299, 8.451, 24.261], [-7.396, 5.37, 24.261], [-0.43, 4.137, 24.256], [1.313, 6.604, 24.259], [-4.786, 3.522, 24.259], [2.186, 2.291, 24.258], [3.929, 4.753, 24.261], [-2.172, 1.675, 24.258], [-3.476, 8.14, 24.589], [6.108, 5.063, 24.589], [0.008, 1.98, 24.587], [-0.866, 6.293, 24.589], [0.879, 8.759, 24.591], [-5.218, 5.679, 24.59], [1.749, 4.448, 24.587], [3.491, 6.91, 24.588], [-2.609, 3.832, 24.587], [-3.044, 5.988, 26.431], [-1.3, 8.452, 26.434], [-7.395, 5.368, 26.433], [-0.432, 4.141, 26.424], [1.311, 6.605, 26.43], [-4.788, 3.522, 26.432], [2.189, 2.289, 26.428], [3.931, 4.751, 26.43], [-2.172, 1.674, 26.428], [-3.474, 8.141, 27.94], [6.107, 5.064, 27.934], [0.006, 1.983, 27.928], [-0.86, 6.298, 27.932], [0.88, 8.759, 27.942], [-5.226, 5.682, 27.941], [1.748, 4.449, 27.925], [3.489, 6.909, 27.938], [-2.604, 3.825, 27.923]]}}, {"contact_face": "(001)", "contact_strains_percent": [0.7, -5.0], "area_angstrom2": 108.7, "formula": "Ge70Mo48N73Si70Ta73", "electron_barrier_eV": 0.55, "hole_barrier_eV": 0.48, "interface_energy_J_per_m2": 0.16, "k_mesh": [4, 2, 1], "largest_force_eV_per_angstrom": 0.112, "relaxation_settled": true, "thickest_mixed_layer_angstrom": 0.0, "contact_atoms": 194, "contact_atoms_over_3.6_angstrom_from_the_semiconductors": 145, "structure_from_the_learned_potential": {"lattice_angstrom": [[-7.841, 5.545, 0.0], [-3.921, -11.089, 0.0], [-2.49, 5.09, 48.941]], "species": ["Ta", "Ta", "Ta", "Ta", "Ta", "Ta", "Ta", "Ta", "Ta", "Ta", "Ta", "Ta", "N", "N", "N", "N", "N", "N", "N", "N", "N", "N", "N", "N", "N", "N", "N", "N", "N", "N", "N", "N", "N", "N", "N", "N", "Ta", "Ta", "Ta", "Ta", "Ta", "Ta", "Ta", "Ta", "Ta", "Ta", "Ta", "Ta", "N", "Si", "Ge", "Si", "Si", "Si", "Ge", "Ge", "Ge", "Si", "Ge", "Ge", "Ge", "Si", "Si", "Ge", "Si", "Ge", "Si", "Ge", "Si", "Si", "Si", "Si", "Ge", "Ge", "Si", "Si", "Ge", "Ge", "Ge", "Si", "Si", "Si", "Si", "Si", "Ge", "Ge", "Ge", "Ge", "Ge", "Si", "Si", "Si", "Si", "Si", "Ge", "Ge", "Ge", "Ge", "Ge", "Si", "Si", "Si", "Si", "Si", "Ge", "Ge", "Ge", "Ge", "Ge", "Si", "Si", "Si", "Si", "Si", "Ge", "Ge", "Ge", "Ge", "Ge", "Si", "Si", "Si", "Si", "Si", "Ge", "Ge", "Ge", "Ge", "Ge", "Si", "Si", "Si", "Si", "Si", "Ge", "Ge", "Ge", "Ge", "Ge", "Si", "Si", "Si", "Si", "Si", "Ge", "Ge", "Ge", "Ge", "Ge", "Ge", "Ge", "Ge", "Ge", "Si", "Si", "Ge", "Si", "Si", "Si", "Si", "Ge", "Si", "Ge", "Si", "Si", "Ge", "Ge", "Ge", "Si", "Ge", "Si", "Ge", "Si", "Ge", "Si", "Ge", "Si", "Ge", "Si", "Ge", "Si", "Ge", "Ge", "Si", "Si", "Ge", "Si", "Ge", "Si", "Ta", "Ta", "Ta", "Ta", "Ta", "Ta", "Ta", "Ta", "Ta", "Ta", "Ta", "Ta", "Ta", "N", "N", "N", "N", "N", "N", "N", "N", "N", "N", "N", "N", "N", "N", "N", "N", "N", "N", "N", "N", "N", "N", "N", "N", "Ta", "Ta", "Ta", "Ta", "Ta", "Ta", "Ta", "Ta", "Ta", "Ta", "Ta", "Ta", "Mo", "Mo", "Mo", "Mo", "Mo", "Mo", "Mo", "Mo", "Mo", "Mo", "Mo", "Mo", "Mo", "Mo", "Mo", "Mo", "Mo", "Mo", "Mo", "Mo", "Mo", "Mo", "Mo", "Mo", "Ta", "Ta", "Ta", "Ta", "Ta", "Ta", "Ta", "Ta", "Ta", "Ta", "Ta", "Ta", "N", "N", "N", "N", "N", "N", "N", "N", "N", "N", "N", "N", "N", "N", "N", "N", "N", "N", "N", "N", "N", "N", "N", "N", "Ta", "Ta", "Ta", "Ta", "Ta", "Ta", "Ta", "Ta", "Ta", "Ta", "Ta", "Ta", "Mo", "Mo", "Mo", "Mo", "Mo", "Mo", "Mo", "Mo", "Mo", "Mo", "Mo", "Mo", "Mo", "Mo", "Mo", "Mo", "Mo", "Mo", "Mo", "Mo", "Mo", "Mo", "Mo", "Mo"], "cartesian_positions_angstrom": [[-6.357, -2.579, -16.873], [-8.311, 1.133, -16.863], [-5.355, -9.017, -16.87], [-3.42, -3.488, -16.862], [-7.32, 3.916, -16.858], [-2.424, -0.725, -16.86], [-5.363, 0.203, -16.857], [-4.401, -6.278, -16.869], [-9.32, -1.661, -16.838], [-4.365, 2.998, -16.831], [-10.288, -4.411, -16.822], [-7.317, -5.342, -16.812], [-3.412, -8.112, -16.614], [-6.347, -7.186, -16.595], [-6.34, 2.05, -16.546], [-7.339, -0.715, -16.545], [-0.484, 0.203, -16.552], [-5.361, -4.414, -16.55], [-1.447, -2.575, -16.53], [-4.393, -1.636, -16.528], [-8.322, -3.496, -16.499], [-9.28, -6.256, -16.494], [-3.406, 1.124, -16.474], [-2.428, -5.331, -16.479], [-4.417, -6.315, -14.732], [-5.333, -8.983, -14.716], [-6.355, -2.564, -14.686], [-7.322, 3.903, -14.67], [-3.426, -3.484, -14.653], [-2.415, -0.736, -14.642], [-9.349, -1.647, -14.642], [-10.368, -4.409, -14.64], [-4.337, 2.992, -14.632], [-7.241, -5.339, -14.617], [-8.29, 1.139, -14.554], [-5.373, 0.187, -14.543], [-7.349, -0.717, -14.3], [-6.32, 2.052, -14.297], [-3.389, 1.113, -14.223], [-1.428, -2.571, -14.21], [-2.443, -5.33, -14.207], [-4.412, -1.664, -14.173], [-5.35, -4.422, -14.128], [-0.505, 0.218, -14.122], [-8.296, -3.507, -14.097], [-9.316, -6.22, -14.083], [-6.307, -7.177, -13.945], [-3.45, -8.127, -13.922], [-8.837, -4.848, -12.56], [-5.568, -9.179, -12.332], [-4.169, -6.089, -12.239], [-5.817, -3.005, -11.909], [-5.919, 2.889, -11.883], [-9.714, -3.397, -11.884], [-7.806, -1.52, -11.853], [-7.879, 4.369, -11.822], [-7.879, -6.513, -11.8], [-1.965, -2.846, -11.73], [-3.876, -1.324, -11.668], [-1.924, 1.416, -9.934], [-5.908, 1.44, -9.887], [-3.939, -5.553, -9.898], [-7.819, -0.086, -9.887], [-1.932, -4.234, -9.793], [-3.927, 0.085, -9.783], [-5.823, -4.106, -9.758], [-0.049, -0.037, -9.725], [-9.838, -4.218, -9.656], [-7.799, -5.478, -9.668], [-5.862, -8.324, -7.927], [-5.891, 2.753, -7.861], [-1.969, -2.802, -7.846], [-3.928, -6.914, -7.899], [-7.822, -1.374, -7.854], [-5.855, -2.732, -7.824], [-9.807, -2.731, -7.818], [-3.898, -1.352, -7.839], [-7.828, -6.969, -7.818], [-7.855, 4.117, -7.801], [-3.901, 0.013, -5.874], [-7.837, -5.546, -5.88], [-0.001, -0.0, -5.876], [-3.932, -5.552, -5.902], [-7.842, 0.005, -5.887], [-5.877, -4.151, -5.885], [-5.874, 1.382, -5.887], [-1.971, -4.166, -5.878], [-1.944, 1.405, -5.916], [-9.8, -4.156, -5.88], [-5.881, -8.317, -3.921], [-5.881, -2.772, -3.921], [-9.802, -2.772, -3.921], [-1.96, -2.772, -3.921], [-5.881, 2.772, -3.921], [-3.921, -1.386, -3.921], [-7.841, -6.931, -3.921], [-7.841, 4.158, -3.921], [-3.921, -6.931, -3.921], [-7.841, -1.386, -3.921], [-3.921, -5.545, -1.96], [-3.921, 0.0, -1.96], [-7.841, 0.0, -1.96], [-11.762, -5.545, -1.96], [-7.841, -5.545, -1.96], [-1.96, 1.386, -1.96], [-5.881, -4.158, -1.96], [-9.802, -4.158, -1.96], [-1.96, -4.158, -1.96], [-5.881, 1.386, -1.96], [-1.96, -2.772, 0.0], [-5.881, -8.317, 0.0], [-5.881, 2.772, 0.0], [-9.802, -2.772, 0.0], [-5.881, -2.772, 0.0], [-3.921, -6.931, 0.0], [-3.921, -1.386, 0.0], [-7.841, -1.386, 0.0], [-7.841, 4.158, 0.0], [-7.841, -6.931, 0.0], [-11.762, -5.545, 1.96], [-3.921, -5.545, 1.96], [-7.841, -5.545, 1.96], [-7.841, 0.0, 1.96], [-3.921, 0.0, 1.96], [-1.96, -4.158, 1.96], [-1.96, 1.386, 1.96], [-5.881, 1.386, 1.96], [-9.802, -4.158, 1.96], [-5.881, -4.158, 1.96], [-9.802, -2.772, 3.921], [-1.96, -2.772, 3.921], [-5.881, -2.772, 3.921], [-5.881, 2.772, 3.921], [-5.881, -8.317, 3.921], [-7.841, 4.158, 3.921], [-3.921, -6.931, 3.921], [-7.841, -6.931, 3.921], [-7.841, -1.386, 3.921], [-3.921, -1.386, 3.921], [-7.838, 0.005, 5.872], [-0.006, -0.013, 5.895], [-3.926, 0.002, 5.878], [-7.844, -5.547, 5.887], [-3.924, -5.552, 5.902], [-9.809, -4.166, 5.87], [-1.964, -4.162, 5.885], [-5.88, -4.162, 5.892], [-5.88, 1.396, 5.897], [-1.958, 1.382, 5.878], [-7.835, -1.4, 7.813], [-3.937, -1.386, 7.836], [-7.854, 4.139, 7.868], [-7.832, -6.93, 7.856], [-9.814, -2.767, 7.812], [-5.874, -8.321, 7.837], [-3.927, -6.92, 7.891], [-1.984, -2.783, 7.854], [-5.877, 2.778, 7.875], [-5.882, -2.792, 7.871], [-7.844, 0.012, 9.741], [-9.807, -4.184, 9.735], [-3.925, 0.006, 9.789], [-1.968, 1.37, 9.783], [-7.834, 5.539, 9.825], [-7.844, -5.534, 9.812], [-1.972, -4.194, 9.803], [-5.9, 1.386, 9.841], [-5.879, -4.164, 9.867], [-3.941, -5.562, 9.904], [-7.855, -1.43, 11.605], [-9.812, -2.735, 11.604], [-3.864, -1.439, 11.68], [-5.952, -8.315, 11.713], [-7.879, -6.924, 11.76], [-1.929, -2.813, 11.752], [-7.867, 4.2, 11.816], [-5.87, -2.756, 11.819], [-3.964, -6.967, 11.866], [-5.89, 2.727, 11.874], [-9.66, -3.815, 13.659], [-7.975, -0.384, 13.706], [-5.896, 0.968, 13.732], [-5.936, -9.5, 13.754], [-3.85, -0.344, 13.794], [-3.828, -10.732, 13.794], [-9.165, 1.802, 13.834], [-8.555, -6.02, 13.872], [-5.856, -3.221, 14.178], [-3.976, -6.576, 14.283], [-6.86, 3.449, 14.364], [-9.814, -0.2, 15.863], [-7.873, -4.021, 15.863], [-4.011, -2.069, 15.934], [-5.83, -7.67, 15.955], [-6.926, -1.203, 15.986], [-10.783, -3.011, 16.01], [-2.974, 0.663, 16.136], [-4.918, -4.871, 16.164], [-8.799, -6.742, 16.281], [-8.885, 2.533, 16.283], [-5.908, 1.588, 16.294], [-7.857, 5.296, 16.301], [-8.838, -2.108, 16.508], [-2.03, -1.168, 16.562], [-3.889, 2.506, 16.566], [-3.017, -3.941, 16.588], [-6.882, 3.441, 16.59], [-6.824, -5.8, 16.596], [-7.864, 0.648, 16.602], [-9.816, -4.853, 16.614], [-4.952, -0.316, 16.622], [-4.902, -9.441, 16.625], [-3.893, -6.74, 16.671], [-5.948, -3.003, 16.681], [-2.964, 0.669, 18.492], [-4.92, -4.873, 18.505], [-5.896, -7.635, 18.522], [-9.822, -0.251, 18.514], [-7.861, -3.95, 18.523], [-10.79, -3.025, 18.528], [-3.944, -2.11, 18.54], [-8.842, 2.525, 18.524], [-8.838, -6.727, 18.532], [-6.895, -1.177, 18.545], [-5.894, 1.597, 18.536], [-7.868, 5.289, 18.538], [-8.842, -2.101, 18.763], [-7.878, 0.651, 18.803], [-9.805, -4.854, 18.806], [-2.977, -3.954, 18.81], [-6.866, -5.788, 18.814], [-3.916, 2.52, 18.815], [-2.006, -1.178, 18.817], [-5.918, -3.019, 18.822], [-4.93, -0.28, 18.826], [-3.922, -6.723, 18.826], [-4.918, -9.47, 18.829], [-6.88, 3.444, 18.879], [-5.899, -7.642, 20.735], [-10.798, -3.02, 20.734], [-7.866, -3.945, 20.733], [-2.963, 0.672, 20.722], [-7.866, 5.301, 20.724], [-8.833, -6.716, 20.726], [-3.946, -2.104, 20.741], [-8.853, 2.515, 20.721], [-5.901, 1.588, 20.722], [-4.922, -4.873, 20.731], [-9.82, -0.257, 20.728], [-6.89, -1.181, 20.741], [-3.941, -6.72, 22.272], [-8.844, -2.101, 22.279], [-5.903, -3.028, 22.275], [-4.922, -9.494, 22.271], [-9.822, -4.873, 22.271], [-6.883, -5.797, 22.272], [-1.982, -1.176, 22.269], [-6.882, 3.444, 22.263], [-3.941, 2.519, 22.268], [-2.96, -3.951, 22.272], [-7.864, 0.672, 22.271], [-4.922, -0.251, 22.272], [-5.898, -7.644, 24.134], [-10.801, -3.024, 24.136], [-7.859, -3.948, 24.137], [-2.958, 0.674, 24.133], [-7.859, 5.293, 24.133], [-8.84, -6.72, 24.133], [-3.939, -2.099, 24.135], [-8.838, 2.523, 24.132], [-5.899, 1.599, 24.133], [-4.919, -4.872, 24.137], [-9.82, -0.25, 24.137], [-6.879, -1.174, 24.136], [-3.938, -6.721, 24.488], [-8.84, -2.099, 24.486], [-5.898, -3.023, 24.487], [-4.918, -9.493, 24.487], [-9.82, -4.873, 24.486], [-6.879, -5.797, 24.486], [-1.978, -1.175, 24.484], [-6.879, 3.446, 24.482], [-3.938, 2.521, 24.484], [-2.958, -3.947, 24.486], [-7.859, 0.674, 24.484], [-4.918, -0.25, 24.486], [-5.901, -7.644, 26.437], [-10.801, -3.023, 26.437], [-7.86, -3.947, 26.431], [-2.959, 0.674, 26.438], [-7.861, 5.294, 26.439], [-8.841, -6.72, 26.437], [-3.94, -2.098, 26.436], [-8.84, 2.523, 26.436], [-5.9, 1.599, 26.436], [-4.92, -4.871, 26.435], [-9.82, -0.25, 26.435], [-6.881, -1.174, 26.43], [-3.941, -6.72, 26.783], [-8.842, -2.098, 26.779], [-5.9, -3.022, 26.78], [-4.92, -9.491, 26.786], [-9.822, -4.871, 26.784], [-6.881, -5.796, 26.782], [-1.98, -1.174, 26.785], [-6.882, 3.447, 26.787], [-3.94, 2.522, 26.786], [-2.96, -3.945, 26.782], [-7.861, 0.676, 26.781], [-4.92, -0.249, 26.783], [-5.901, -7.644, 28.657], [-10.806, -3.022, 28.656], [-7.864, -3.951, 28.643], [-2.961, 0.674, 28.658], [-7.863, 5.296, 28.658], [-8.845, -6.719, 28.656], [-3.939, -2.098, 28.653], [-8.845, 2.523, 28.657], [-5.901, 1.598, 28.654], [-4.917, -4.876, 28.651], [-9.828, -0.246, 28.651], [-6.884, -1.169, 28.642], [-3.937, -6.716, 30.211], [-8.845, -2.095, 30.162], [-5.901, -3.025, 30.152], [-4.917, -9.487, 30.198], [-9.821, -4.87, 30.205], [-6.88, -5.797, 30.185], [-1.986, -1.177, 30.198], [-6.881, 3.445, 30.196], [-3.944, 2.523, 30.196], [-2.967, -3.95, 30.208], [-7.866, 0.675, 30.185], [-4.924, -0.25, 30.2]]}, "structure_relaxed_in_r2scan": {"lattice_angstrom": [[-7.841, 5.545, 0.0], [-3.921, -11.089, 0.0], [-2.487, 5.106, 48.881]], "species": ["Ta", "Ta", "Ta", "Ta", "Ta", "Ta", "Ta", "Ta", "Ta", "Ta", "Ta", "Ta", "N", "N", "N", "N", "N", "N", "N", "N", "N", "N", "N", "N", "N", "N", "N", "N", "N", "N", "N", "N", "N", "N", "N", "N", "Ta", "Ta", "Ta", "Ta", "Ta", "Ta", "Ta", "Ta", "Ta", "Ta", "Ta", "Ta", "N", "Si", "Ge", "Si", "Si", "Si", "Ge", "Ge", "Ge", "Si", "Ge", "Ge", "Ge", "Si", "Si", "Ge", "Si", "Ge", "Si", "Ge", "Si", "Si", "Si", "Si", "Ge", "Ge", "Si", "Si", "Ge", "Ge", "Ge", "Si", "Si", "Si", "Si", "Si", "Ge", "Ge", "Ge", "Ge", "Ge", "Si", "Si", "Si", "Si", "Si", "Ge", "Ge", "Ge", "Ge", "Ge", "Si", "Si", "Si", "Si", "Si", "Ge", "Ge", "Ge", "Ge", "Ge", "Si", "Si", "Si", "Si", "Si", "Ge", "Ge", "Ge", "Ge", "Ge", "Si", "Si", "Si", "Si", "Si", "Ge", "Ge", "Ge", "Ge", "Ge", "Si", "Si", "Si", "Si", "Si", "Ge", "Ge", "Ge", "Ge", "Ge", "Si", "Si", "Si", "Si", "Si", "Ge", "Ge", "Ge", "Ge", "Ge", "Ge", "Ge", "Ge", "Ge", "Si", "Si", "Ge", "Si", "Si", "Si", "Si", "Ge", "Si", "Ge", "Si", "Si", "Ge", "Ge", "Ge", "Si", "Ge", "Si", "Ge", "Si", "Ge", "Si", "Ge", "Si", "Ge", "Si", "Ge", "Si", "Ge", "Ge", "Si", "Si", "Ge", "Si", "Ge", "Si", "Ta", "Ta", "Ta", "Ta", "Ta", "Ta", "Ta", "Ta", "Ta", "Ta", "Ta", "Ta", "Ta", "N", "N", "N", "N", "N", "N", "N", "N", "N", "N", "N", "N", "N", "N", "N", "N", "N", "N", "N", "N", "N", "N", "N", "N", "Ta", "Ta", "Ta", "Ta", "Ta", "Ta", "Ta", "Ta", "Ta", "Ta", "Ta", "Ta", "Mo", "Mo", "Mo", "Mo", "Mo", "Mo", "Mo", "Mo", "Mo", "Mo", "Mo", "Mo", "Mo", "Mo", "Mo", "Mo", "Mo", "Mo", "Mo", "Mo", "Mo", "Mo", "Mo", "Mo", "Ta", "Ta", "Ta", "Ta", "Ta", "Ta", "Ta", "Ta", "Ta", "Ta", "Ta", "Ta", "N", "N", "N", "N", "N", "N", "N", "N", "N", "N", "N", "N", "N", "N", "N", "N", "N", "N", "N", "N", "N", "N", "N", "N", "Ta", "Ta", "Ta", "Ta", "Ta", "Ta", "Ta", "Ta", "Ta", "Ta", "Ta", "Ta", "Mo", "Mo", "Mo", "Mo", "Mo", "Mo", "Mo", "Mo", "Mo", "Mo", "Mo", "Mo", "Mo", "Mo", "Mo", "Mo", "Mo", "Mo", "Mo", "Mo", "Mo", "Mo", "Mo", "Mo"], "cartesian_positions_angstrom": [[-6.348, -2.587, -16.791], [-8.309, 1.134, -16.754], [-5.354, -9.026, -16.834], [-3.45, -3.518, -16.807], [-7.327, 3.9, -16.788], [-2.42, -0.724, -16.806], [-5.376, 0.185, -16.751], [-4.417, -6.294, -16.824], [-9.349, -1.681, -16.8], [-4.373, 2.976, -16.792], [-10.318, -4.433, -16.802], [-7.304, -5.353, -16.801], [-3.422, -8.125, -16.539], [-6.365, -7.206, -16.536], [-6.344, 2.042, -16.494], [-7.361, -0.74, -16.504], [-0.496, 0.19, -16.486], [-5.376, -4.434, -16.483], [-1.472, -2.578, -16.465], [-4.381, -1.656, -16.448], [-8.33, -3.511, -16.433], [-9.276, -6.262, -16.421], [-3.414, 1.118, -16.438], [-2.424, -5.347, -16.443], [-4.404, -6.316, -14.678], [-5.372, -9.01, -14.679], [-6.371, -2.586, -14.58], [-7.315, 3.896, -14.582], [-3.435, -3.516, -14.584], [-2.422, -0.726, -14.569], [-9.374, -1.673, -14.578], [-10.383, -4.41, -14.612], [-4.319, 2.983, -14.56], [-7.246, -5.368, -14.596], [-8.302, 1.126, -14.453], [-5.383, 0.184, -14.458], [-7.419, -0.748, -14.32], [-6.25, 2.082, -14.256], [-3.383, 1.109, -14.14], [-1.433, -2.578, -14.179], [-2.465, -5.347, -14.189], [-4.411, -1.681, -14.182], [-5.354, -4.432, -14.06], [-0.508, 0.211, -14.096], [-8.289, -3.532, -14.148], [-9.319, -6.232, -14.111], [-6.289, -7.186, -13.944], [-3.475, -8.148, -13.923], [-8.845, -4.855, -12.587], [-5.526, -9.204, -12.295], [-4.198, -6.073, -12.183], [-5.763, -2.955, -11.866], [-5.906, 2.941, -11.851], [-9.709, -3.4, -11.886], [-7.824, -1.618, -11.847], [-7.943, 4.329, -11.818], [-7.864, -6.521, -11.802], [-2.051, -2.848, -11.703], [-3.861, -1.259, -11.669], [-1.926, 1.436, -9.891], [-5.922, 1.454, -9.892], [-3.942, -5.554, -9.824], [-7.811, -0.104, -9.911], [-1.931, -4.249, -9.788], [-3.928, 0.111, -9.764], [-5.808, -4.092, -9.73], [-0.084, -0.055, -9.709], [-9.856, -4.237, -9.671], [-7.794, -5.473, -9.672], [-5.866, -8.322, -7.886], [-5.898, 2.75, -7.853], [-1.965, -2.807, -7.845], [-3.923, -6.937, -7.863], [-7.831, -1.367, -7.859], [-5.867, -2.722, -7.798], [-9.802, -2.753, -7.816], [-3.904, -1.354, -7.842], [-7.832, -6.966, -7.818], [-7.856, 4.112, -7.784], [-3.904, 0.003, -5.872], [-7.839, -5.549, -5.879], [-0.002, 0.001, -5.87], [-3.927, -5.552, -5.89], [-7.848, 0.006, -5.887], [-5.878, -4.157, -5.876], [-5.874, 1.378, -5.882], [-1.976, -4.163, -5.873], [-1.953, 1.395, -5.898], [-9.8, -4.16, -5.873], [-5.881, -8.317, -3.921], [-5.881, -2.772, -3.921], [-9.802, -2.772, -3.921], [-1.96, -2.772, -3.921], [-5.881, 2.772, -3.921], [-3.921, -1.386, -3.921], [-7.841, -6.931, -3.921], [-7.841, 4.158, -3.921], [-3.921, -6.931, -3.921], [-7.841, -1.386, -3.921], [-3.921, -5.545, -1.96], [-3.921, 0.0, -1.96], [-7.841, 0.0, -1.96], [-11.762, -5.545, -1.96], [-7.841, -5.545, -1.96], [-1.96, 1.386, -1.96], [-5.881, -4.158, -1.96], [-9.802, -4.158, -1.96], [-1.96, -4.158, -1.96], [-5.881, 1.386, -1.96], [-1.96, -2.772, 0.0], [-5.881, -8.317, 0.0], [-5.881, 2.772, 0.0], [-9.802, -2.772, 0.0], [-5.881, -2.772, 0.0], [-3.921, -6.931, 0.0], [-3.921, -1.386, 0.0], [-7.841, -1.386, 0.0], [-7.841, 4.158, 0.0], [-7.841, -6.931, 0.0], [-11.762, -5.545, 1.96], [-3.921, -5.545, 1.96], [-7.841, -5.545, 1.96], [-7.841, 0.0, 1.96], [-3.921, 0.0, 1.96], [-1.96, -4.158, 1.96], [-1.96, 1.386, 1.96], [-5.881, 1.386, 1.96], [-9.802, -4.158, 1.96], [-5.881, -4.158, 1.96], [-9.802, -2.772, 3.921], [-1.96, -2.772, 3.921], [-5.881, -2.772, 3.921], [-5.881, 2.772, 3.921], [-5.881, -8.317, 3.921], [-7.841, 4.158, 3.921], [-3.921, -6.931, 3.921], [-7.841, -6.931, 3.921], [-7.841, -1.386, 3.921], [-3.921, -1.386, 3.921], [-7.837, 0.001, 5.87], [-0.002, -0.009, 5.889], [-3.924, 0.001, 5.88], [-7.836, -5.543, 5.878], [-3.923, -5.552, 5.898], [-9.805, -4.166, 5.867], [-1.965, -4.164, 5.874], [-5.877, -4.158, 5.888], [-5.881, 1.392, 5.887], [-1.959, 1.382, 5.879], [-7.834, -1.402, 7.804], [-3.934, -1.381, 7.839], [-7.853, 4.137, 7.85], [-7.826, -6.932, 7.832], [-9.805, -2.772, 7.81], [-5.87, -8.326, 7.842], [-3.921, -6.93, 7.877], [-1.982, -2.78, 7.833], [-5.872, 2.783, 7.853], [-5.876, -2.785, 7.865], [-7.839, 0.023, 9.715], [-9.794, -4.185, 9.732], [-3.916, 0.013, 9.796], [-1.961, 1.376, 9.802], [-7.821, 5.544, 9.797], [-7.834, -5.54, 9.78], [-1.969, -4.189, 9.769], [-5.898, 1.394, 9.813], [-5.869, -4.168, 9.85], [-3.934, -5.566, 9.876], [-7.841, -1.414, 11.574], [-9.798, -2.71, 11.578], [-3.874, -1.426, 11.699], [-5.91, -8.313, 11.738], [-7.846, -6.913, 11.732], [-1.931, -2.806, 11.706], [-7.876, 4.221, 11.8], [-5.874, -2.747, 11.79], [-3.938, -6.941, 11.864], [-5.85, 2.738, 11.82], [-9.628, -3.771, 13.647], [-7.935, -0.369, 13.674], [-5.878, 0.977, 13.711], [-5.976, -9.532, 13.795], [-3.814, -0.316, 13.817], [-3.794, -10.696, 13.76], [-9.187, 1.734, 13.784], [-8.593, -5.981, 13.81], [-5.875, -3.192, 14.165], [-3.963, -6.586, 14.288], [-6.877, 3.459, 14.3], [-9.857, -0.201, 15.907], [-7.847, -4.008, 15.898], [-4.022, -2.062, 15.956], [-5.83, -7.666, 15.96], [-6.906, -1.219, 15.961], [-10.802, -2.999, 15.96], [-2.968, 0.678, 16.269], [-4.925, -4.867, 16.121], [-8.819, -6.738, 16.182], [-8.866, 2.551, 16.179], [-5.938, 1.603, 16.258], [-7.841, 5.32, 16.238], [-8.846, -2.099, 16.481], [-2.016, -1.175, 16.518], [-3.911, 2.525, 16.507], [-3.016, -3.93, 16.56], [-6.89, 3.459, 16.547], [-6.828, -5.805, 16.568], [-7.871, 0.656, 16.532], [-9.812, -4.843, 16.557], [-4.964, -0.294, 16.595], [-4.905, -9.442, 16.61], [-3.904, -6.723, 16.626], [-5.954, -3.016, 16.636], [-2.969, 0.676, 18.453], [-4.923, -4.867, 18.458], [-5.886, -7.626, 18.474], [-9.833, -0.249, 18.433], [-7.861, -3.941, 18.444], [-10.812, -3.025, 18.478], [-3.965, -2.109, 18.476], [-8.828, 2.529, 18.474], [-8.866, -6.721, 18.483], [-6.882, -1.164, 18.484], [-5.907, 1.598, 18.498], [-7.864, 5.304, 18.499], [-8.845, -2.095, 18.74], [-7.899, 0.648, 18.778], [-9.792, -4.837, 18.784], [-2.966, -3.941, 18.771], [-6.884, -5.792, 18.773], [-3.916, 2.544, 18.781], [-2.011, -1.188, 18.78], [-5.932, -3.023, 18.799], [-4.936, -0.272, 18.806], [-3.923, -6.713, 18.8], [-4.92, -9.466, 18.812], [-6.889, 3.452, 18.847], [-5.909, -7.636, 20.703], [-10.801, -3.019, 20.702], [-7.867, -3.941, 20.692], [-2.966, 0.677, 20.676], [-7.866, 5.298, 20.692], [-8.852, -6.718, 20.695], [-3.942, -2.099, 20.702], [-8.84, 2.525, 20.69], [-5.904, 1.601, 20.686], [-4.924, -4.868, 20.691], [-9.826, -0.25, 20.686], [-6.892, -1.169, 20.702], [-3.946, -6.714, 22.24], [-8.846, -2.094, 22.241], [-5.905, -3.022, 22.238], [-4.929, -9.488, 22.242], [-9.826, -4.868, 22.241], [-6.888, -5.791, 22.24], [-1.984, -1.17, 22.242], [-6.886, 3.448, 22.245], [-3.945, 2.524, 22.244], [-2.961, -3.945, 22.239], [-7.867, 0.677, 22.24], [-4.923, -0.247, 22.24], [-5.907, -7.64, 24.115], [-10.805, -3.017, 24.114], [-7.868, -3.945, 24.114], [-2.967, 0.676, 24.117], [-7.866, 5.298, 24.115], [-8.846, -6.715, 24.116], [-3.945, -2.096, 24.114], [-8.848, 2.523, 24.114], [-5.904, 1.602, 24.115], [-4.924, -4.867, 24.113], [-9.828, -0.248, 24.115], [-6.886, -1.173, 24.112], [-3.948, -6.717, 24.469], [-8.845, -2.095, 24.466], [-5.906, -3.02, 24.465], [-4.926, -9.488, 24.467], [-9.828, -4.868, 24.469], [-6.884, -5.791, 24.467], [-1.982, -1.17, 24.467], [-6.888, 3.448, 24.47], [-3.945, 2.525, 24.47], [-2.966, -3.944, 24.468], [-7.864, 0.677, 24.465], [-4.927, -0.248, 24.467], [-5.907, -7.641, 26.408], [-10.805, -3.019, 26.404], [-7.868, -3.945, 26.4], [-2.967, 0.676, 26.408], [-7.865, 5.298, 26.409], [-8.846, -6.716, 26.408], [-3.944, -2.095, 26.404], [-8.848, 2.524, 26.407], [-5.904, 1.602, 26.406], [-4.924, -4.868, 26.404], [-9.827, -0.247, 26.403], [-6.886, -1.171, 26.399], [-3.947, -6.718, 26.755], [-8.844, -2.094, 26.754], [-5.906, -3.021, 26.753], [-4.926, -9.488, 26.755], [-9.827, -4.868, 26.757], [-6.884, -5.792, 26.756], [-1.982, -1.171, 26.756], [-6.887, 3.448, 26.758], [-3.945, 2.526, 26.759], [-2.966, -3.944, 26.756], [-7.865, 0.678, 26.755], [-4.927, -0.248, 26.756], [-5.907, -7.644, 28.633], [-10.814, -3.019, 28.627], [-7.87, -3.949, 28.622], [-2.962, 0.675, 28.631], [-7.869, 5.298, 28.634], [-8.851, -6.717, 28.632], [-3.938, -2.096, 28.626], [-8.843, 2.528, 28.632], [-5.901, 1.601, 28.632], [-4.92, -4.874, 28.627], [-9.831, -0.242, 28.626], [-6.882, -1.166, 28.621], [-3.945, -6.715, 30.195], [-8.857, -2.096, 30.141], [-5.898, -3.02, 30.135], [-4.924, -9.493, 30.201], [-9.837, -4.868, 30.194], [-6.894, -5.802, 30.17], [-1.988, -1.168, 30.205], [-6.882, 3.46, 30.2], [-3.947, 2.514, 30.2], [-2.96, -3.943, 30.194], [-7.86, 0.684, 30.168], [-4.911, -0.244, 30.193]]}}, {"contact_face": "(001)", "contact_strains_percent": [4.0, -1.9], "area_angstrom2": 87.0, "formula": "Ge56Mo36N56Si56Ta54", "electron_barrier_eV": 0.66, "hole_barrier_eV": 0.38, "interface_energy_J_per_m2": 0.53, "k_mesh": [4, 2, 1], "largest_force_eV_per_angstrom": 0.1, "relaxation_settled": true, "thickest_mixed_layer_angstrom": 0.0, "contact_atoms": 146, "contact_atoms_over_3.6_angstrom_from_the_semiconductors": 108, "structure_from_the_learned_potential": {"lattice_angstrom": [[3.921, 5.545, 0.0], [-11.762, 5.545, 0.0], [-1.911, -2.479, 48.382]], "species": ["Ta", "Ta", "Ta", "Ta", "Ta", "Ta", "Ta", "Ta", "Ta", "N", "N", "N", "N", "N", "N", "N", "N", "N", "N", "N", "N", "N", "N", "N", "N", "N", "N", "Ta", "Ta", "Ta", "Ta", "Ta", "Ta", "Ta", "Ta", "Ta", "N", "Si", "Ge", "Ge", "Si", "Si", "Ge", "Si", "Ge", "Ge", "Ge", "Ge", "Si", "Ge", "Si", "Si", "Si", "Si", "Si", "Si", "Si", "Ge", "Ge", "Ge", "Ge", "Si", "Si", "Si", "Si", "Ge", "Ge", "Ge", "Ge", "Si", "Si", "Si", "Si", "Ge", "Ge", "Ge", "Ge", "Si", "Si", "Si", "Si", "Ge", "Ge", "Ge", "Ge", "Si", "Si", "Si", "Si", "Ge", "Ge", "Ge", "Ge", "Si", "Si", "Si", "Si", "Ge", "Ge", "Ge", "Ge", "Si", "Si", "Si", "Si", "Ge", "Ge", "Ge", "Ge", "Si", "Si", "Si", "Si", "Ge", "Ge", "Ge", "Ge", "Ge", "Ge", "Ge", "Ge", "Si", "Si", "Si", "Si", "Ge", "Si", "Si", "Si", "Ge", "Ge", "Ge", "Si", "Si", "Ge", "Si", "Ge", "Ge", "Si", "Ge", "Si", "Ge", "Ge", "Ge", "Si", "Si", "Si", "Ge", "Si", "N", "Ta", "Ta", "Ta", "Ta", "Ta", "Ta", "Ta", "Ta", "Ta", "N", "N", "N", "N", "N", "N", "N", "N", "N", "N", "N", "N", "N", "N", "N", "N", "N", "N", "Ta", "Ta", "Ta", "Ta", "Ta", "Ta", "Ta", "Ta", "Ta", "Mo", "Mo", "Mo", "Mo", "Mo", "Mo", "Mo", "Mo", "Mo", "Mo", "Mo", "Mo", "Mo", "Mo", "Mo", "Mo", "Mo", "Mo", "Ta", "Ta", "Ta", "Ta", "Ta", "Ta", "Ta", "Ta", "Ta", "N", "N", "N", "N", "N", "N", "N", "N", "N", "N", "N", "N", "N", "N", "N", "N", "N", "N", "Ta", "Ta", "Ta", "Ta", "Ta", "Ta", "Ta", "Ta", "Ta", "Mo", "Mo", "Mo", "Mo", "Mo", "Mo", "Mo", "Mo", "Mo", "Mo", "Mo", "Mo", "Mo", "Mo", "Mo", "Mo", "Mo", "Mo"], "cartesian_positions_angstrom": [[-1.383, 1.726, -16.797], [-4.027, 5.359, -16.776], [-4.437, 2.318, -16.753], [-3.573, 8.474, -16.737], [2.085, 4.192, -16.719], [-0.959, 4.776, -16.727], [-6.637, 9.116, -16.696], [-10.123, 6.677, -16.677], [-7.02, 6.043, -16.672], [-8.796, 4.825, -16.43], [-2.275, 6.628, -16.415], [-2.7, 3.54, -16.432], [0.782, 6.018, -16.417], [-5.767, 4.152, -16.403], [-7.922, 10.956, -16.387], [0.359, 2.959, -16.387], [-5.317, 7.267, -16.369], [-8.36, 7.876, -16.314], [-1.385, 1.749, -14.688], [-4.021, 5.293, -14.657], [-3.618, 8.504, -14.589], [-4.416, 2.298, -14.557], [2.076, 4.223, -14.517], [-1.027, 4.803, -14.527], [-6.621, 9.203, -14.502], [-6.999, 6.007, -14.441], [-10.086, 6.625, -14.436], [-8.793, 4.819, -14.353], [-2.273, 6.628, -14.234], [0.797, 6.028, -14.133], [-2.704, 3.498, -14.131], [3.759, 5.56, -14.102], [-5.185, 7.047, -14.068], [-8.374, 8.073, -14.054], [-5.774, 4.055, -13.967], [0.333, 2.93, -13.954], [-3.572, 6.702, -12.609], [-1.588, 1.819, -12.361], [-3.966, 4.84, -12.071], [0.483, 4.652, -11.865], [-2.578, 7.979, -11.86], [-5.987, 8.174, -11.823], [-8.055, 4.303, -11.8], [-9.729, 8.324, -11.76], [-7.76, 9.819, -11.775], [-1.896, 1.437, -9.934], [-9.825, 6.937, -9.8], [-5.894, 6.915, -9.776], [-7.866, 5.561, -9.795], [-1.982, 6.934, -9.784], [0.032, 5.629, -9.784], [-3.939, 5.522, -9.764], [-7.849, 11.07, -9.736], [-1.919, 2.789, -7.934], [-9.804, 8.33, -7.846], [-5.883, 8.3, -7.828], [-1.975, 8.325, -7.846], [0.02, 4.194, -7.854], [-7.859, 4.158, -7.844], [-3.912, 4.12, -7.842], [-7.83, 9.686, -7.796], [-7.846, 5.545, -5.883], [-3.914, 5.532, -5.889], [-0.003, 0.011, -5.868], [0.011, 5.564, -5.884], [-5.875, 6.917, -5.874], [-1.962, 6.932, -5.886], [-9.803, 6.937, -5.885], [-1.948, 1.414, -5.924], [-5.881, 8.317, -3.921], [-5.881, 2.772, -3.921], [1.96, 2.772, -3.921], [-1.96, 2.772, -3.921], [-7.841, 4.158, -3.921], [-3.921, 4.158, -3.921], [-7.841, 9.703, -3.921], [0.0, 4.158, -3.921], [-7.841, 5.545, -1.96], [-3.921, 5.545, -1.96], [0.0, 0.0, -1.96], [0.0, 5.545, -1.96], [-5.881, 6.931, -1.96], [-1.96, 6.931, -1.96], [-9.802, 6.931, -1.96], [-1.96, 1.386, -1.96], [-5.881, 8.317, 0.0], [-5.881, 2.772, 0.0], [1.96, 2.772, 0.0], [-1.96, 2.772, 0.0], [-7.841, 4.158, 0.0], [-3.921, 4.158, 0.0], [-7.841, 9.703, 0.0], [0.0, 4.158, 0.0], [-7.841, 5.545, 1.96], [-3.921, 5.545, 1.96], [0.0, 0.0, 1.96], [0.0, 5.545, 1.96], [-5.881, 6.931, 1.96], [-1.96, 6.931, 1.96], [-9.802, 6.931, 1.96], [-1.96, 1.386, 1.96], [-5.881, 8.317, 3.921], [-5.881, 2.772, 3.921], [1.96, 2.772, 3.921], [-1.96, 2.772, 3.921], [-7.841, 4.158, 3.921], [-3.921, 4.158, 3.921], [-7.841, 9.703, 3.921], [0.0, 4.158, 3.921], [-7.841, 5.541, 5.895], [-3.929, 5.544, 5.884], [-0.008, -0.006, 5.886], [-0.001, 5.543, 5.884], [-5.883, 6.938, 5.891], [-1.965, 6.926, 5.878], [-9.804, 6.921, 5.881], [-1.962, 1.388, 5.884], [-3.936, 4.156, 7.845], [-7.861, 9.694, 7.851], [0.006, 4.154, 7.846], [-7.838, 4.17, 7.878], [-1.967, 2.782, 7.844], [-1.97, 8.307, 7.842], [-5.884, 8.33, 7.858], [-9.813, 8.292, 7.851], [-1.959, 6.882, 9.774], [0.02, 5.536, 9.808], [-3.941, 5.536, 9.812], [-7.885, 11.08, 9.813], [-1.97, 1.42, 9.817], [-5.879, 6.948, 9.826], [-9.828, 6.902, 9.819], [-7.834, 5.564, 9.853], [-1.991, 8.239, 11.726], [-3.971, 4.129, 11.744], [-5.896, 8.397, 11.744], [-7.931, 9.654, 11.749], [0.009, 4.161, 11.778], [-1.966, 2.821, 11.784], [-7.808, 4.17, 11.801], [-9.869, 8.229, 11.81], [-9.961, 6.792, 13.728], [-1.924, 1.508, 13.761], [-1.745, 7.048, 13.784], [0.091, 5.462, 13.803], [-7.989, 10.846, 13.827], [-4.225, 5.32, 13.844], [-5.572, 7.48, 13.871], [-7.496, 4.782, 14.113], [-5.742, 4.526, 14.517], [-2.497, 5.471, 15.91], [-8.497, 6.553, 15.901], [0.165, 1.596, 15.952], [-5.901, 2.986, 15.978], [-4.999, 9.068, 16.035], [-5.534, 6.01, 16.083], [-2.844, 2.301, 16.221], [-8.094, 9.713, 16.245], [0.575, 4.695, 16.267], [1.907, 2.966, 16.382], [-1.149, 3.543, 16.389], [-3.72, 7.264, 16.469], [-10.187, 5.348, 16.468], [-6.857, 7.881, 16.492], [-0.712, 6.631, 16.501], [-4.104, 4.095, 16.514], [2.331, 5.95, 16.529], [-7.239, 4.785, 16.62], [0.187, 1.687, 18.299], [-2.431, 5.382, 18.34], [-5.474, 6.017, 18.344], [-8.551, 6.65, 18.363], [-5.047, 9.065, 18.369], [-2.851, 2.282, 18.361], [-5.912, 2.931, 18.371], [-8.087, 9.709, 18.383], [0.604, 4.775, 18.397], [1.919, 2.905, 18.64], [-3.729, 7.245, 18.66], [-1.134, 3.545, 18.662], [-10.231, 5.387, 18.667], [-6.803, 7.848, 18.677], [-4.164, 4.157, 18.672], [-0.732, 6.637, 18.672], [2.377, 6.0, 18.701], [-7.226, 4.776, 18.727], [-2.872, 2.308, 20.53], [0.607, 4.769, 20.535], [0.184, 1.689, 20.521], [-5.922, 2.921, 20.548], [-2.441, 5.392, 20.535], [-5.049, 9.08, 20.546], [-5.481, 6.007, 20.534], [-8.095, 9.702, 20.534], [-8.539, 6.623, 20.548], [2.359, 6.004, 22.032], [1.921, 2.921, 22.033], [-10.278, 5.389, 22.039], [-0.695, 6.62, 22.034], [-1.128, 3.537, 22.032], [-3.744, 7.234, 22.038], [-4.177, 4.157, 22.033], [-6.791, 7.853, 22.037], [-7.226, 4.772, 22.043], [-2.866, 2.309, 23.864], [0.62, 4.775, 23.865], [0.183, 1.693, 23.864], [-5.919, 2.929, 23.87], [-2.433, 5.391, 23.866], [-5.047, 9.088, 23.874], [-5.485, 6.007, 23.871], [-8.094, 9.704, 23.871], [-8.53, 6.622, 23.872], [2.362, 6.005, 24.209], [1.926, 2.926, 24.21], [-10.272, 5.389, 24.217], [-0.69, 6.622, 24.208], [-1.124, 3.542, 24.206], [-3.742, 7.239, 24.213], [-4.176, 4.158, 24.208], [-6.791, 7.856, 24.215], [-7.227, 4.775, 24.219], [-2.868, 2.311, 26.122], [0.618, 4.776, 26.12], [0.182, 1.697, 26.129], [-5.919, 2.926, 26.125], [-2.434, 5.391, 26.12], [-5.048, 9.087, 26.138], [-5.485, 6.009, 26.131], [-8.095, 9.704, 26.137], [-8.532, 6.626, 26.138], [2.361, 6.008, 26.463], [1.924, 2.929, 26.466], [-10.273, 5.394, 26.473], [-0.69, 6.623, 26.457], [-1.124, 3.544, 26.457], [-3.742, 7.239, 26.464], [-4.178, 4.16, 26.459], [-6.791, 7.856, 26.471], [-7.227, 4.776, 26.47], [-2.87, 2.31, 28.294], [0.616, 4.772, 28.295], [0.184, 1.693, 28.305], [-5.926, 2.927, 28.298], [-2.442, 5.385, 28.292], [-5.057, 9.092, 28.314], [-5.493, 6.005, 28.305], [-8.093, 9.706, 28.315], [-8.538, 6.623, 28.318], [2.365, 6.01, 29.794], [1.923, 2.929, 29.805], [-10.279, 5.397, 29.839], [-0.694, 6.619, 29.77], [-1.132, 3.533, 29.786], [-3.753, 7.237, 29.789], [-4.182, 4.159, 29.794], [-6.792, 7.863, 29.82], [-7.236, 4.772, 29.813]]}, "structure_relaxed_in_r2scan": {"lattice_angstrom": [[3.921, 5.545, 0.0], [-11.762, 5.545, 0.0], [-1.944, -2.522, 48.333]], "species": ["Ta", "Ta", "Ta", "Ta", "Ta", "Ta", "Ta", "Ta", "Ta", "N", "N", "N", "N", "N", "N", "N", "N", "N", "N", "N", "N", "N", "N", "N", "N", "N", "N", "Ta", "Ta", "Ta", "Ta", "Ta", "Ta", "Ta", "Ta", "Ta", "N", "Si", "Ge", "Ge", "Si", "Si", "Ge", "Si", "Ge", "Ge", "Ge", "Ge", "Si", "Ge", "Si", "Si", "Si", "Si", "Si", "Si", "Si", "Ge", "Ge", "Ge", "Ge", "Si", "Si", "Si", "Si", "Ge", "Ge", "Ge", "Ge", "Si", "Si", "Si", "Si", "Ge", "Ge", "Ge", "Ge", "Si", "Si", "Si", "Si", "Ge", "Ge", "Ge", "Ge", "Si", "Si", "Si", "Si", "Ge", "Ge", "Ge", "Ge", "Si", "Si", "Si", "Si", "Ge", "Ge", "Ge", "Ge", "Si", "Si", "Si", "Si", "Ge", "Ge", "Ge", "Ge", "Si", "Si", "Si", "Si", "Ge", "Ge", "Ge", "Ge", "Ge", "Ge", "Ge", "Ge", "Si", "Si", "Si", "Si", "Ge", "Si", "Si", "Si", "Ge", "Ge", "Ge", "Si", "Si", "Ge", "Si", "Ge", "Ge", "Si", "Ge", "Si", "Ge", "Ge", "Ge", "Si", "Si", "Si", "Ge", "Si", "N", "Ta", "Ta", "Ta", "Ta", "Ta", "Ta", "Ta", "Ta", "Ta", "N", "N", "N", "N", "N", "N", "N", "N", "N", "N", "N", "N", "N", "N", "N", "N", "N", "N", "Ta", "Ta", "Ta", "Ta", "Ta", "Ta", "Ta", "Ta", "Ta", "Mo", "Mo", "Mo", "Mo", "Mo", "Mo", "Mo", "Mo", "Mo", "Mo", "Mo", "Mo", "Mo", "Mo", "Mo", "Mo", "Mo", "Mo", "Ta", "Ta", "Ta", "Ta", "Ta", "Ta", "Ta", "Ta", "Ta", "N", "N", "N", "N", "N", "N", "N", "N", "N", "N", "N", "N", "N", "N", "N", "N", "N", "N", "Ta", "Ta", "Ta", "Ta", "Ta", "Ta", "Ta", "Ta", "Ta", "Mo", "Mo", "Mo", "Mo", "Mo", "Mo", "Mo", "Mo", "Mo", "Mo", "Mo", "Mo", "Mo", "Mo", "Mo", "Mo", "Mo", "Mo"], "cartesian_positions_angstrom": [[-1.383, 1.733, -16.751], [-4.027, 5.397, -16.735], [-4.442, 2.35, -16.697], [-3.563, 8.484, -16.688], [2.09, 4.227, -16.68], [-0.955, 4.788, -16.699], [-6.637, 9.138, -16.648], [-10.138, 6.714, -16.652], [-6.999, 6.059, -16.625], [-8.805, 4.853, -16.424], [-2.267, 6.637, -16.35], [-2.704, 3.569, -16.4], [0.78, 6.045, -16.384], [-5.763, 4.171, -16.343], [-7.918, 10.99, -16.351], [0.357, 2.99, -16.339], [-5.304, 7.299, -16.316], [-8.361, 7.899, -16.289], [-1.4, 1.767, -14.647], [-4.005, 5.297, -14.623], [-3.632, 8.539, -14.534], [-4.413, 2.292, -14.5], [2.097, 4.254, -14.45], [-0.997, 4.795, -14.513], [-6.65, 9.27, -14.475], [-6.99, 6.042, -14.409], [-10.086, 6.675, -14.412], [-8.801, 4.89, -14.351], [-2.207, 6.554, -14.17], [0.796, 6.056, -14.078], [-2.716, 3.499, -14.121], [3.766, 5.604, -14.042], [-5.14, 7.042, -14.044], [-8.378, 8.108, -14.046], [-5.762, 4.077, -13.975], [0.317, 2.956, -13.994], [-3.568, 6.728, -12.587], [-1.562, 1.792, -12.333], [-3.9, 4.841, -12.051], [0.306, 4.62, -11.873], [-2.557, 8.013, -11.86], [-5.998, 8.213, -11.787], [-8.065, 4.322, -11.795], [-9.791, 8.274, -11.784], [-7.85, 9.796, -11.723], [-1.899, 1.42, -9.906], [-9.842, 6.933, -9.793], [-5.902, 6.925, -9.774], [-7.877, 5.561, -9.777], [-1.962, 6.98, -9.774], [0.019, 5.609, -9.762], [-3.917, 5.562, -9.759], [-7.86, 11.058, -9.698], [-1.931, 2.78, -7.906], [-9.816, 8.319, -7.834], [-5.886, 8.294, -7.813], [-1.968, 8.345, -7.824], [0.008, 4.183, -7.835], [-7.864, 4.162, -7.833], [-3.906, 4.138, -7.845], [-7.837, 9.668, -7.778], [-7.849, 5.543, -5.875], [-3.911, 5.534, -5.887], [-0.008, 0.004, -5.863], [0.003, 5.556, -5.877], [-5.876, 6.915, -5.866], [-1.959, 6.938, -5.881], [-9.808, 6.933, -5.877], [-1.956, 1.407, -5.912], [-5.881, 8.317, -3.921], [-5.881, 2.772, -3.921], [1.96, 2.772, -3.921], [-1.96, 2.772, -3.921], [-7.841, 4.158, -3.921], [-3.921, 4.158, -3.921], [-7.841, 9.703, -3.921], [0.0, 4.158, -3.921], [-7.841, 5.545, -1.96], [-3.921, 5.545, -1.96], [0.0, 0.0, -1.96], [0.0, 5.545, -1.96], [-5.881, 6.931, -1.96], [-1.96, 6.931, -1.96], [-9.802, 6.931, -1.96], [-1.96, 1.386, -1.96], [-5.881, 8.317, 0.0], [-5.881, 2.772, 0.0], [1.96, 2.772, 0.0], [-1.96, 2.772, 0.0], [-7.841, 4.158, 0.0], [-3.921, 4.158, 0.0], [-7.841, 9.703, 0.0], [0.0, 4.158, 0.0], [-7.841, 5.545, 1.96], [-3.921, 5.545, 1.96], [0.0, 0.0, 1.96], [0.0, 5.545, 1.96], [-5.881, 6.931, 1.96], [-1.96, 6.931, 1.96], [-9.802, 6.931, 1.96], [-1.96, 1.386, 1.96], [-5.881, 8.317, 3.921], [-5.881, 2.772, 3.921], [1.96, 2.772, 3.921], [-1.96, 2.772, 3.921], [-7.841, 4.158, 3.921], [-3.921, 4.158, 3.921], [-7.841, 9.703, 3.921], [0.0, 4.158, 3.921], [-7.833, 5.548, 5.886], [-3.92, 5.543, 5.878], [-0.0, -0.006, 5.881], [0.009, 5.547, 5.878], [-5.873, 6.943, 5.884], [-1.957, 6.93, 5.874], [-9.798, 6.927, 5.881], [-1.951, 1.393, 5.88], [-3.923, 4.15, 7.83], [-7.855, 9.695, 7.84], [0.019, 4.166, 7.835], [-7.824, 4.182, 7.862], [-1.948, 2.784, 7.836], [-1.964, 8.308, 7.832], [-5.87, 8.343, 7.84], [-9.808, 8.292, 7.852], [-1.952, 6.891, 9.76], [0.033, 5.561, 9.784], [-3.923, 5.532, 9.784], [-7.868, 11.073, 9.8], [-1.946, 1.43, 9.808], [-5.848, 6.962, 9.791], [-9.818, 6.902, 9.818], [-7.807, 5.592, 9.817], [-1.965, 8.241, 11.713], [-3.944, 4.133, 11.727], [-5.839, 8.416, 11.7], [-7.898, 9.651, 11.739], [0.052, 4.214, 11.757], [-1.912, 2.844, 11.764], [-7.759, 4.213, 11.77], [-9.85, 8.249, 11.798], [-10.002, 6.946, 13.798], [-1.801, 1.52, 13.731], [-1.672, 7.057, 13.783], [0.179, 5.504, 13.784], [-7.902, 10.851, 13.8], [-4.201, 5.23, 13.858], [-5.288, 7.564, 13.822], [-7.491, 4.847, 14.098], [-5.766, 4.507, 14.5], [-2.566, 5.422, 15.944], [-8.519, 6.455, 15.952], [0.096, 1.623, 15.945], [-5.915, 2.959, 15.963], [-5.005, 9.042, 16.015], [-5.575, 5.986, 16.075], [-2.883, 2.296, 16.13], [-8.112, 9.699, 16.224], [0.576, 4.677, 16.267], [1.892, 2.93, 16.386], [-1.187, 3.536, 16.338], [-3.745, 7.223, 16.431], [-10.246, 5.319, 16.435], [-6.887, 7.842, 16.415], [-0.765, 6.634, 16.467], [-4.174, 4.084, 16.512], [2.314, 5.936, 16.471], [-7.264, 4.744, 16.596], [0.134, 1.675, 18.262], [-2.472, 5.363, 18.295], [-5.515, 5.991, 18.311], [-8.558, 6.592, 18.313], [-5.079, 9.038, 18.328], [-2.896, 2.252, 18.306], [-5.969, 2.924, 18.324], [-8.134, 9.683, 18.361], [0.588, 4.743, 18.38], [1.907, 2.839, 18.602], [-3.75, 7.201, 18.65], [-1.189, 3.533, 18.597], [-10.282, 5.376, 18.632], [-6.848, 7.838, 18.622], [-4.203, 4.121, 18.654], [-0.781, 6.638, 18.622], [2.34, 5.991, 18.667], [-7.267, 4.746, 18.704], [-2.892, 2.276, 20.496], [0.577, 4.749, 20.491], [0.145, 1.677, 20.485], [-5.951, 2.902, 20.524], [-2.465, 5.359, 20.502], [-5.09, 9.056, 20.514], [-5.514, 5.991, 20.51], [-8.136, 9.688, 20.498], [-8.568, 6.601, 20.517], [2.329, 5.988, 22.008], [1.89, 2.9, 22.005], [-10.31, 5.372, 22.012], [-0.726, 6.599, 22.008], [-1.159, 3.517, 22.004], [-3.774, 7.215, 22.015], [-4.206, 4.138, 22.009], [-6.823, 7.834, 22.014], [-7.26, 4.753, 22.014], [-2.897, 2.281, 23.85], [0.585, 4.752, 23.852], [0.145, 1.677, 23.854], [-5.958, 2.911, 23.855], [-2.464, 5.366, 23.852], [-5.078, 9.063, 23.862], [-5.517, 5.986, 23.86], [-8.131, 9.684, 23.855], [-8.559, 6.594, 23.858], [2.329, 5.984, 24.188], [1.894, 2.901, 24.186], [-10.307, 5.369, 24.192], [-0.727, 6.605, 24.185], [-1.16, 3.522, 24.183], [-3.771, 7.213, 24.192], [-4.207, 4.133, 24.186], [-6.825, 7.838, 24.193], [-7.259, 4.754, 24.197], [-2.898, 2.287, 26.095], [0.587, 4.752, 26.094], [0.149, 1.675, 26.103], [-5.954, 2.907, 26.101], [-2.466, 5.368, 26.095], [-5.078, 9.064, 26.112], [-5.516, 5.984, 26.104], [-8.128, 9.683, 26.107], [-8.563, 6.6, 26.11], [2.329, 5.985, 26.437], [1.896, 2.902, 26.438], [-10.306, 5.37, 26.441], [-0.726, 6.604, 26.429], [-1.158, 3.524, 26.431], [-3.772, 7.216, 26.438], [-4.208, 4.133, 26.432], [-6.824, 7.835, 26.444], [-7.26, 4.755, 26.446], [-2.898, 2.286, 28.272], [0.589, 4.752, 28.274], [0.153, 1.672, 28.284], [-5.955, 2.906, 28.281], [-2.471, 5.367, 28.271], [-5.08, 9.069, 28.292], [-5.518, 5.984, 28.282], [-8.122, 9.688, 28.289], [-8.567, 6.6, 28.296], [2.34, 5.989, 29.781], [1.903, 2.903, 29.786], [-10.308, 5.372, 29.828], [-0.725, 6.597, 29.754], [-1.162, 3.518, 29.765], [-3.786, 7.211, 29.779], [-4.205, 4.133, 29.778], [-6.815, 7.844, 29.808], [-7.266, 4.762, 29.798]]}}], "notes_on_the_results": {"notes": ["the search could add or remove atoms at the chemical potentials given, as if from a reservoir, and the interface energy includes what that gained; had the two crystals been their only source, with pure elements left over, the same cells would give 2.21 J/m², or less if those elements reacted in turn"]}, "run_times": ["structure search with the learned potential PET-MAD, 3 runs (250 to 334 atoms): 999 to 1,434 s each on 16 vCPUs (AMD EPYC).", "r²SCAN relaxation in our DFT code, 3 runs (250 to 334 atoms): 279 to 1,022 s each on 60 vCPUs (AMD EPYC).", "r²SCAN single point in our DFT code (250 atoms): 964 s on 60 vCPUs (AMD EPYC).", "r²SCAN single point in our DFT code, 2 runs (258 to 334 atoms): 185 to 278 s each on 60 vCPUs (AMD EPYC)."]}